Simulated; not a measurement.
{"formula": "NiPt4Zn3", "space_group": "I4/mmm", "property": "magnetic moments under pressure", "method": {"name": "r²SCAN, from cells of slightly less and more volume with the shape and atoms relaxed, at 0 K", "program": "dft", "known_error": "In our tests of r²SCAN on three strongly magnetic metals, the net moment's fall with pressure was within 12% of the measured one in two of them, but three times too small in YFe₂, and in 29 crystals whose d ln m/d ln V was 1 or more, another meta-GGA found no magnetic order in half, and typically differed by a factor of two in the rest."}, "notes": ["The values leave out spin–orbit coupling.", "The remaining notes are on the crystal's structure and ground state.", "r²SCAN can give a metal moments that are too large, or that the real one lacks, and can choose the wrong order."], "caution": "The crystal's structure or ground state is in some doubt; see the notes after the results.", "structure": {"cell": {"a": 3.992, "c": 13.947}, "sites": [["Ni", "2a", 0, 0, 0], ["Pt", "8g", 0, 0.5, 0.1237], ["Zn", "2b", 0, 0, 0.5], ["Zn", "4e", 0, 0, 0.2504]], "relaxed_in": "r²SCAN", "starting_structure": "a calculated one from the Alexandria database"}, "values": {"log_moment_slope_with_log_volume": 1.04, "hydrostatic_bulk_modulus_GPa": 203}, "ground_state": {"method": "r²SCAN", "program": "dft", "energy_above_hull_meV_per_atom": 4, "magnetic_order": "antiferromagnetic", "kind_of_order_is_decided_in_this_method": false}, "notes_on_the_results": {"notes": ["With 2% less and more volume (steps of 0.02 in ln V), and the shape and atoms relaxed, in the same magnetic order, the pressure changes by +4.27 and −3.86 GPa, which is a bulk modulus of 203 GPa. Each 1% of volume changes a by 0.28% and c by 0.44%.", "The integral of the spin density's size, which is 0.16 μB per atom, changes by −2.14% when squeezed and by +2.03% when stretched, so d ln m/d ln V is 1.04.", "The remaining notes are on the crystal's structure and ground state.", "The magnetic order is undecided, since the lowest states are too close to rank with confidence."]}, "run_times": {"this_property": ["r²SCAN relaxation in a fixed cell, 8 runs (16 atoms, 420 k-points, spin-polarised): from 31 s (1 step) to 2.5 min (3 steps) on 16 vCPUs, summing to 9.4 min."]}}